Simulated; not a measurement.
{"formula": "MnV5Cl12", "space_group": "C2/m", "property": "relaxed structure and formation energy", "method": {"name": "r²SCAN+U+rVV10 (U = 1.7 eV on Mn and 1 eV on V)", "program": "dft", "known_error": "On oxides and halides with a U in our tests, it missed measured formation enthalpies by 0.03 eV per atom and volumes by 2% on average. Its competing phases and elements may have used any of our builds. Put on one zero, their energies agreed within 0.13 meV per atom in nine of ten, but about one magnetic run in fifty ended in another state."}, "notes": ["A learned potential took the relaxation's first steps, and DFT finished it. No distortion of lower symmetry was looked for, except any that an order of spins or orbitals brings, so the crystal may be unstable against one.", "The hull is built from a list of measured and predicted phases of these elements, in the same method. Most of those were relaxed by a learned potential and then loosely by DFT, which in a few left the potential's cell as it was.", "The energies of the metals with a U, and of O₂, F₂ and Cl₂, each have a shift that is fitted to measured formation enthalpies.", "A label such as V1 counts that element's sites, in the structure's order.", "The formation energy is relative to Mn's fitted energy, V's fitted energy and Cl₂'s fitted energy.", "Our list of phases has no other structure of this formula, so none was compared.", "A non-collinear magnetic order, of which none was calculated, may be lower.", "In our tests on five chlorides and bromides, the gap in r²SCAN with a U was up to 1.5 eV too narrow.", "r²SCAN+U+rVV10 can choose the wrong magnetic order, or give one to a crystal that really has none."], "caution": "Some of these results are doubtful; see the notes after them.", "values": {"formation_energy_eV_per_atom": -1.624, "energy_above_hull_meV_per_atom": 1, "band_gap_eV": 3.08, "density_g_per_cm3": 3.11, "volume_Å3_per_atom": 21.77, "magnetic_order": "antiferromagnetic", "kind_of_order_is_decided_in_this_method": true, "net_moment_μB_per_formula_unit": 0.0, "dimensions_of_bonding": 2, "is_polar": false, "nearest_neighbours_Å": {"V–Cl": 2.49, "Mn–Cl": 2.53}, "neighbours": {"Mn": "6 Cl at 2.53 Å [MnCl₆ octahedron]", "V1, V2 and V3": "6 Cl at 2.49 to 2.50 Å [VCl₆ octahedron]", "Cl1 and Cl3": "3 V at 2.50 Å", "Cl2 and Cl4": "2 V at 2.49 Å and 1 Mn at 2.53 Å"}, "shortest_distances_of_other_pairs_Å": {"V–V": 3.58, "Mn–V": 3.59}, "lowest_mixture_of_other_formulas": [{"formula": "VCl2", "space_group": "P-3m1", "share_of_atoms": 0.833, "formation_energy_eV_per_atom": -1.623, "structure_is_from": "the Materials Project"}, {"formula": "MnCl2", "space_group": "R-3m", "share_of_atoms": 0.167, "formation_energy_eV_per_atom": -1.635, "structure_is_from": "the Materials Project"}], "energy_above_that_mixture_meV_per_atom": 1}, "structure": {"cell": {"a": 6.271, "b": 10.757, "c": 11.814, "beta": 100.37}, "sites": [["Mn", "2a", 0, 0, 0], ["V", "2d", 0, 0.5, 0.5], ["V", "4g", 0, 0.3337, 0], ["V", "4h", 0, 0.1666, 0.5], ["Cl", "4i", 0.1278, 0, 0.381], ["Cl", "4i", 0.2959, 0, 0.8794], ["Cl", "8j", 0.1279, 0.3333, 0.3812], ["Cl", "8j", 0.2111, 0.1693, 0.1201]], "relaxed_in": "r²SCAN+U+rVV10 (U = 1.7 eV on Mn and 1 eV on V)", "before_relaxation": {"source": "a calculated one from the Alexandria database", "space_group": "C2/m", "cell": {"a": 6.334, "b": 10.98, "c": 12.707, "beta": 90.08}, "sites": [["Mn", "2a", 0, 0, 0], ["V", "2d", 0, 0.5, 0.5], ["V", "4g", 0, 0.3333, 0], ["V", "4h", 0, 0.1667, 0.5], ["Cl", "4i", 0.1662, 0, 0.3955], ["Cl", "4i", 0.3401, 0, 0.8932], ["Cl", "8j", 0.1663, 0.3334, 0.3955], ["Cl", "8j", 0.1704, 0.1702, 0.1068]]}}, "notes_on_the_results": {"notes": ["Through its 6 Cl, Mn shares edges with 6 V. Through their 6 Cl, V1 and V3 each share edges with 6 V. Through its 6 Cl, V2 shares edges with 3 Mn and 3 V.", "The strongest bonds, judged by their lengths, form layers, and the shortest contact between those is Cl–Cl at 3.67 Å.", "In its magnetic order, a distortion strains the crystal by up to 0.9% and shifts atoms by up to 0.02 Å, which is averaged out in the structure that is given.", "Occupations of the d shells' natural orbitals, out of 1 for each spin, with U = 1.7 eV on Mn and 1 eV on V: Mn, majority 1.00 × 5 and minority 0.10 × 2, 0.03 × 2, 0.02; V1, majority 0.99 × 2, 0.98, 0.16 × 2 and minority 0.13 × 2, 0.04, 0.03 × 2; V2, majority 0.99 × 2, 0.98, 0.16 × 2 and minority 0.13 × 2, 0.04, 0.03 × 2; V3, majority 0.99 × 2, 0.98, 0.16 × 2 and minority 0.13 × 2, 0.04, 0.03 × 2.", "Whether the band gap is direct is left open, since the calculated cell, of 36 atoms, is nearly 6 copies of a smaller one, whose bands it folds together."]}, "run_times": {"relaxation_and_ground_state": ["The learned potential PET-OMat, first guess at the structure, which DFT may not use (18 atoms): 11 s on 4 vCPUs (AMD EPYC).", "r²SCAN+U+rVV10 single point, 59 runs (spin-polarised): from 7 s (18 atoms, 32 k-points, light settings) to 31 s (36 atoms, 16 k-points, light settings) on 16 vCPUs (Intel Xeon), summing to 16 min.", "r²SCAN+U+rVV10 relaxation, 9 runs (spin-polarised): from 17 s (18 atoms, 32 k-points, 2 steps) to 50 s (36 atoms, 16 k-points, 6 steps) on 16 vCPUs (Intel Xeon), summing to 5.2 min.", "r²SCAN+U+rVV10 single point with band energies, 4 runs (36 atoms, 54 k-points, spin-polarised): from 58 s (bands at 44 k-points) to 90 s (bands at 15 k-points) on 16 vCPUs, summing to 4.7 min.", "Together these used 7.1 vCPU-hours."]}}